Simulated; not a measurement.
{"formula": "BaTiO3", "space_group": "P4mm", "property": "a dopant's or impurity's charge states, levels and formation energy", "of": {"defect": "Y on Ba's site"}, "series": ["Guests on Ba's site in BaTiO3 (P4mm)", "Y on Ba's site in different crystals"], "results": {"r²SCAN": {"method": {"name": "r²SCAN supercell at one k-point, searched from several starting structures in PBEsol, corrected for its size, and set against HSE06's band edges, with the energies of the states that are stable or nearly so from a larger supercell of 130 atoms", "program": "VASP 6.6.1 for the supercells and the alignment of the band edges, and our DFT code for the host's permittivities, gap in HSE06 and competing phases, with our own scripts for the search, the relaxations and the size correction", "known_error": "As it's run here, 16 levels of single donors were 0.12 eV from measured ones on average, or 39% of their mean depth. It gave no value for 4 more, which may be the harder ones. The tests of the method as it's run here weren't blind: the calculation, and our rules for which values count, were refined after results on those cases had been seen, though nothing was fitted to them. With earlier builds and no larger supercell, a blind test missed our pass mark on 20 donors, whose depths were 0.15 eV from measured ones on average (75% of the mean depth). Formation energies were checked only for 8 interstitial 3d metals in Si, and were 0.43 eV (16%) from measured ones on average, and mostly too low.", "formation_energies": "They are VASP's, all raised by 0.13 eV, which is our DFT code's difference from it on single points at a charge of +1, each with its own elements. That is because VASP's PAW files here are lighter."}, "values": {"host_band_gap_in_HSE06_eV": 3.31, "stable_charges": [1, 0], "further_charges_may_be_stable": true, "transition_levels": [{"charges": "+1/0", "rests_on": "a hydrogen-like model with r²SCAN's band mass", "above_valence_band_eV": 3.31, "below_conduction_band_eV": 0.0, "kind": "shallow donor"}], "formation_energy_with_fermi_level_at_valence_band_top_eV": {"+1": -2.86, "0": 0.44}, "formation_energy_with_fermi_level_in_mid_gap_eV": -1.21, "growth_for_these_energies": {"favours_the_defect": "most", "chemical_potentials_from_elements_at_0_K_eV": {"Y": -2.44, "Ba": -1.67}, "in_equilibrium_with": ["solid TiO from the Materials Project", "solid Y₂TiO₅ from the Materials Project"]}}, "bader_charges": {"method": "Bader's partition of r²SCAN's density in our DFT code, on VASP's structures and spins, in units of e. They are usually much smaller than formal charges.", "by_the_cell's_charge": {"+1": {"guest": 2.26, "atom_that_it_replaces": 1.57, "nearest_neighbours": [{"element": "O", "count": 8, "mean_charge": -1.3, "in_the_perfect_crystal": -1.29}]}}}, "second_code": {"method": "Our DFT code repeated the stable states in r²SCAN as single points on VASP's structures and spins, with its own PAW files and its own energies of the elements. It then searched each for a lower electronic state, with the spin free and the atoms held. The structures, the band edges, any change in a larger supercell and any hydrogen-like estimate are taken from the first calculation, so those aren't checked.", "formation_energy_from_the_elements_in_mid_gap": {"VASP_eV": -2.11, "dft_eV": -1.98, "difference_as_percent": 6.0}, "search_by_charge": {"+1": "It found no state more than 0.05 eV lower."}}}, "HSE06": {"method": {"name": "HSE06 supercell at one k-point, with the atoms relaxed from where r²SCAN left them after a search in PBEsol, and corrected for its size, with r²SCAN's changes of energy in a larger supercell of 130 atoms", "program": "Our DFT code, after the semilocal runs in VASP 6.6.1, with our own scripts for the search, the relaxations and the size correction", "known_error": "As it's run here, 19 levels of single donors were 0.10 eV from measured ones on average, or 32% of their mean depth. It gave no value for 1 more, which may be the harder ones. The tests of the method as it's run here weren't blind: the calculation, and our rules for which values count, were refined after results on those cases had been seen, though nothing was fitted to them. With an earlier build of VASP, no larger supercell and the atoms held, a blind test missed our pass mark on 20 donors, whose depths were 0.13 eV from measured ones on average (59% of the mean depth)."}, "values": {"host_band_gap_eV": 3.35, "stable_charges": [1, 0], "further_charges_may_be_stable": true, "transition_levels": [{"charges": "+1/0", "above_valence_band_eV": 3.34, "below_conduction_band_eV": 0.0}]}}, "DD-RSH-CAM": {"method": {"name": "DD-RSH-CAM supercell at one k-point, with the atoms relaxed from where r²SCAN left them after a search in PBEsol, and corrected for its size, with r²SCAN's changes of energy in a larger supercell of 130 atoms", "program": "Our DFT code, after the semilocal runs in VASP 6.6.1, with our own scripts for the search, the relaxations and the size correction", "known_error": "As it's run here, 20 levels of single donors were 0.15 eV from measured ones on average, or 50% of their mean depth, and mostly too deep. The tests of the method as it's run here weren't blind: the calculation, and our rules for which values count, were refined after results on those cases had been seen, though nothing was fitted to them. With an earlier build of VASP, no larger supercell and the atoms held, a blind test missed our pass mark on 17 donors, whose depths were 0.19 eV from measured ones on average (79% of the mean depth)."}, "values": {"host_band_gap_eV": 4.31, "stable_charges": [1, 0], "further_charges_may_be_stable": true, "transition_levels": [{"charges": "+1/0", "above_valence_band_eV": 3.66, "below_conduction_band_eV": 0.66}], "capture_of_a_carrier": {"charge_before": 0, "captures": "hole", "zero_phonon_line_eV": 3.66, "relaxation_energy_eV": 1.11, "mean_phonon_energy_meV": 84, "huang_rhys_factor": 13.2, "classical_barrier_to_nonradiative_capture_eV": 1.48, "emission_peak_if_radiative_eV": 2.55, "emission_width_at_300_K_eV": 0.75}}}}, "agreement": "The functionals r²SCAN, HSE06 and DD-RSH-CAM agree that this defect can turn positive (a donor level), and that it is stable at a charge of +1 and 0. A level counts here however deep it is, and needn't dope the crystal. Further charges may be stable in each. The one level that can be compared is (+1/0): r²SCAN, HSE06 and DD-RSH-CAM put it 100%, 100% and 85% of the way up their gaps, and differ by 15% of the gap. In r²SCAN it is taken as shallow, with a hydrogen-like model's depth. These results aren't independent: the hybrids start from r²SCAN's structures and spins, or from each other's, and try no other charge, and r²SCAN takes HSE06's band edges.", "formation_energy_from_the_elements_in_mid_gap": {"about": "The guest comes from its element at 0 K, and any atom that it replaces returns to its own, so no compound limits their chemical potentials. The Fermi level is in the middle of HSE06's gap, and each method has its own lowest charge there. The elements have r²SCAN's structures and magnetic orders in each method, but for weak moments and moves worth under 0.05 eV, and any change that r²SCAN found in a larger supercell is added in each. Unless it's noted otherwise, the r²SCAN and rev-vdW-DF2 values are VASP's, shifted by our DFT code's difference from it on single points in r²SCAN. The HSE06 value comes from the same code and supercells as its levels, with no dispersion forces. The rev-vdW-DF2 value comes from single points in VASP on r²SCAN's structures and spins, at each charge within 0.5 eV of the lowest in r²SCAN. HSE06's and rev-vdW-DF2's formation energies haven't been checked against measurements. HSE06's value rests on elemental Y, and a hybrid is poorly suited to a metal with partly filled d bands.", "r²SCAN": {"program": "VASP, shifted towards our DFT code", "charge": 1, "energy_eV": -1.98}, "HSE06": {"program": "our DFT code", "charge": 1, "energy_eV": -2.16, "by_charge_with_fermi_level_at_valence_band_top_eV": {"+1": -3.83, "0": -0.49}}, "rev-vdW-DF2": {"program": "VASP, shifted towards our DFT code", "charge": 1, "energy_eV": -1.65}, "agreement": {"on_the_sign": "they agree", "spread_eV": 0.51, "spread_as_percent_of_the_mean_size": 26}}, "explaining_quantities": {"about": "These are for the first supercell, and the charges that came out stable, except those whose energy is only an estimate. Each functional relaxes from the last one's structure, and stops once it's predicted to gain under 8 meV more (16 in r²SCAN, after its first step), so distances may be a few hundredths of an Å off its own minimum, or still the last one's. One k-point can split bonds that should be equal, by as much as 6% for a soft centre in a narrow gap, and so a splitting of that size doesn't show a real distortion. A guest's move off its site may be false too. Orbitals are Kohn–Sham ones at the supercell's one k-point, which misses the band edges, and count from that functional's own valence-band top with no correction for the cell's charge, so they aren't transition levels. The nearest atoms needn't all be bonded.", "host_band_edges_on_r²SCAN's_structure_with_the_mean_potentials_aligned": {"r²SCAN": {"valence_band_top_eV": 0.0, "conduction_band_bottom_eV": 2.18}, "HSE06": {"valence_band_top_eV": -0.72, "conduction_band_bottom_eV": 2.58}}, "r²SCAN": {"moments_and_shares": "within VASP's atomic spheres", "nearest_atoms_of_the_replaced_atom_Å": {"O": [2.8, 2.8, 2.81, 2.81, 2.81, 2.81, 2.81, 2.81, 2.91, 2.91, 2.92, 2.92]}, "by_charge": {"+1": {"nearest_atoms_Å": {"O": [2.31, 2.32, 2.33, 2.33, 2.67, 2.74, 2.74, 2.79], "Ti": [3.25, 3.28, 3.28, 3.29]}, "guest_off_its_site_Å": 0.52, "largest_move_of_a_host_atom_Å": 0.19, "the_cell's_moment_μB": 0, "highest_filled_orbital": {"eV": -0.28, "percent_on_the_guest": 0}, "lowest_empty_orbital": {"eV": 2.52, "percent_on_the_guest": 0}}}}, "HSE06": {"moments_and_shares": "Hirshfeld's and Voronoi's, in our DFT code", "nearest_atoms_of_the_replaced_atom_Å": {"O": [2.78, 2.79, 2.79, 2.79, 2.81, 2.81, 2.82, 2.82, 2.93, 2.93, 2.93, 2.94]}, "by_charge": {"+1": {"nearest_atoms_Å": {"O": [2.26, 2.28, 2.29, 2.29, 2.7, 2.77, 2.78, 2.82], "Ti": [3.23, 3.26, 3.26, 3.27]}, "guest_off_its_site_Å": 0.58, "largest_move_of_a_host_atom_Å": 0.18, "the_cell's_moment_μB": 0, "highest_filled_orbital": {"eV": -0.29, "percent_on_the_guest": 0}, "lowest_empty_orbital": {"eV": 3.76, "percent_on_the_guest": 0}}, "0": {"nearest_atoms_Å": {"O": [2.25, 2.28, 2.3, 2.31, 2.62, 2.73, 2.82, 2.86], "Ti": [3.2, 3.24, 3.26, 3.32]}, "guest_off_its_site_Å": 0.57, "largest_move_of_a_host_atom_Å": 0.22, "the_cell's_moment_μB": 1, "moment_on_the_guest_μB": 0.0, "highest_filled_orbital": {"eV": 2.43, "percent_on_the_guest": 0}, "lowest_empty_orbital": {"eV": 3.98, "percent_on_the_guest": 0}}}}, "DD-RSH-CAM": {"moments_and_shares": "Hirshfeld's and Voronoi's, in our DFT code", "nearest_atoms_of_the_replaced_atom_Å": {"O": [2.78, 2.79, 2.79, 2.79, 2.81, 2.82, 2.82, 2.82, 2.93, 2.93, 2.93, 2.94]}, "by_charge": {"+1": {"nearest_atoms_Å": {"O": [2.25, 2.27, 2.28, 2.29, 2.7, 2.77, 2.78, 2.82], "Ti": [3.24, 3.25, 3.26, 3.26]}, "guest_off_its_site_Å": 0.58, "largest_move_of_a_host_atom_Å": 0.18, "the_cell's_moment_μB": 0, "highest_filled_orbital": {"eV": -0.3, "percent_on_the_guest": 0}, "lowest_empty_orbital": {"eV": 4.73, "percent_on_the_guest": 0}}, "0": {"nearest_atoms_Å": {"O": [2.24, 2.27, 2.29, 2.3, 2.63, 2.75, 2.85, 2.89], "Ti": [3.19, 3.23, 3.26, 3.3]}, "guest_off_its_site_Å": 0.59, "largest_move_of_a_host_atom_Å": 0.22, "the_cell's_moment_μB": 1, "moment_on_the_guest_μB": 0.0, "highest_filled_orbital": {"eV": 1.91, "percent_on_the_guest": 0}, "lowest_empty_orbital": {"eV": 4.95, "percent_on_the_guest": 0}}}}}, "structure": {"host": {"relaxed_in": "r²SCAN", "relaxed_by": "our DFT code", "cell": {"a": 3.972, "c": 4.113}, "sites": [["Ba", "1a", 0, 0, 0], ["Ti", "1b", 0.5, 0.5, 0.4818], ["O", "1b", 0.5, 0.5, 0.0394], ["O", "2c", 0.5, 0, 0.5223]], "starting_structure": "a measured one from the Crystallography Open Database"}, "defect_in_r²SCAN": {"supercell_vectors_Å": [[-3.972, -7.944, -4.113], [3.972, -7.944, 4.113], [-7.944, 3.972, 4.113]], "the_16_nearest_atoms_from_the_guest_by_charge_Å": {"+1": [["O", -1.85, 0.03, -1.38], ["O", 0.02, -1.86, -1.39], ["O", 1.89, 0.02, -1.36], ["O", 0.02, 1.89, -1.36], ["O", -1.83, -1.83, 0.66], ["O", 1.9, -1.87, 0.66], ["O", -1.86, 1.9, 0.67], ["O", 1.91, 1.92, 0.67], ["Ti", -1.99, -2.0, -1.62], ["Ti", 2.04, -1.99, -1.61], ["Ti", 2.02, 2.04, -1.6], ["Ti", -2.0, 2.05, -1.61], ["O", -1.96, 0.04, 2.71], ["O", 0.03, -1.96, 2.71], ["O", 0.03, 2.01, 2.7], ["O", 2.01, 0.03, 2.7]]}}}, "notes": {"on all the methods": ["By its imaginary polar vibration the perfect crystal would distort at 0 K, and these numbers are for the undistorted form.", "Charges from +1 to −1 were calculated, in a supercell of 60 atoms whose images lie 9.8 Å apart. There, at one mean-value k-point, away from Γ, VASP relaxed 18 defect structures with PBEsol, and then, with r²SCAN, the best at each charge that the defect held. A relaxation stops, often at its first step in the second functional, once it is predicted to gain under 4 meV more in the first or 8 meV in the second (16 after its first step), and that gain is counted. One that runs out of steps may have up to 50 meV left. The size correction (after Kumagai and Oba) uses a static permittivity taken as 21 to over 200 by axis. In our DFT code's perturbation theory with r²SCAN a polar vibration is imaginary, at 130i cm⁻¹, so the crystal has no static permittivity of its own, and that vibration is taken as real and very soft. Of the structures in PBEsol, 4 began from random distortions, at a charge of +1. Where PBEsol left other forms near the best there, the lowest few were relaxed in r²SCAN too. That stage found no clearly lower state that is counted.", "At a charge of −1 the extra electrons spread widely from each of the search's usual starting structures that settled in PBEsol, whose conduction band lies too low. So four distorted starting structures were relaxed again at a k-point where that band lies 0.15 eV higher. None gave a settled structure with those electrons localised in the gap. A DX centre isn't ruled out.", "Only the nearest neighbours are listed, so longer bonds may be left out.", "Every value leaves out spin–orbit coupling, which in r²SCAN hardly changes the host's gap.", "The host was relaxed with its symmetry kept. On a coarser k-mesh that both codes took, VASP's gap with the supercell's PAW files differs from our DFT code's in HSE06 by −0.095 eV (−2.9%), and in DD-RSH-CAM by −0.104 eV (−2.4%). The conduction-band bottom is set by our DFT code's gap, so depths below it from VASP's cells would change by as much against VASP's own.", "DD-RSH-CAM's share of exact exchange comes from the electronic permittivity in r²SCAN, and wasn't made self-consistent. Fitted to the screening in the random-phase approximation on r²SCAN's bands, its inverse range is 1.45 Å⁻¹.", "The search can still miss a lower structure. In 91 settled defects of a random sample, twelve further random starting structures at each charge that they held lowered the least energy at some Fermi level by over 0.1 eV in 11, in r²SCAN's first supercell. The median of those falls was 0.4 eV (17% of the gap), and the largest 1.9 eV. Counting unstable charges too, 27 of 424 states fell by over 0.1 eV. This record's values include no such further random structures.", "To scale any error here, 0.1 eV is 3% of this crystal's gap in HSE06. The tests and other runs of ours that the methods' notes cite mostly used earlier builds of the programs."], "on r²SCAN": ["Aligned by the mean electrostatic potential, HSE06's valence-band top lies 0.73 eV below r²SCAN's, and its conduction-band bottom 0.40 eV above r²SCAN's, whose gap is 2.18 eV with the supercell's settings. Unless it is said below, a deep level stays put while those edges move, so its depth changes by that edge's shift.", "With r²SCAN, VASP also relaxed the states that are stable or nearly so in a larger supercell, of 130 atoms whose images lie 12.6 Å apart, and corrected them likewise. That changed their energies by −0.02 eV at +1. The results include those changes, while the structures are the first cell's. Any other charge takes the change of the nearest one that was repeated. Counting from the valence-band top, the first cell alone gave (+1/0) shallow, under 0.01 eV from the conduction-band bottom by a hydrogen-like model.", "The level (+1/0) is shallow: no deeper state of its electron was found by a search that began in PBEsol, and a hydrogen-like model with a calculated band mass of 0.67 free-electron masses binds it by under 0.01 eV.", "At a charge of +1, it has 8 O at 2.31 to 2.79 Å, where Ba had 12 O at 2.79 to 2.93 Å (of which 4 O are now 3.36 Å away), and lies 0.5 Å off the site.", "O₂ is taken as no richer than at 1000 K and 1 bar, and all else is at 0 K. With the Fermi level less than 2.86 eV above the valence-band top its energy is below zero, so it would form until it had pushed the Fermi level back.", "In such a compound of Ti, HSE06's gap may be too wide as well as too narrow, and the levels' depths err with it. The edges' error also passes into the formation energies of charged states, and of those with a shallow or localised carrier.", "The chemical potentials rest on energies at 0 K in r²SCAN, by our DFT code, of the elements, the host and any competing phases, each relaxed within its symmetry and searched for lower magnetic states in small cells. Those phases were picked from lists of known and predicted crystals by earlier calculations and learned potentials' estimates, so one may have been missed. Unmeasured cells that seem to be only the host with a little of the guest weren't counted.", "The formation energy depends only on the difference between the two chemical potentials, and other pairs may give the same."], "on HSE06": ["Our DFT code then relaxed the perfect cell and two of the defect's structures in HSE06, on the same lattice. The perfect cell's atoms moved by up to 0.03 Å, which gained 0.16 eV, and the defect's structures were given the same moves beforehand. The valence-band top and the gap of 3.35 eV are HSE06's by our DFT code for the crystal's own cell, whose atoms were relaxed likewise, but on a k-mesh and with its symmetry kept. That widened the gap by 0.04 eV.", "At each structure's end our DFT code searched for a lower electronic state, with the net spin free. The atoms were held in that search, so it can miss a state that is lower only once they have moved. For the states that count it found none more than 0.03 eV lower.", "With r²SCAN, VASP also relaxed the states that are stable or nearly so in a larger supercell, of 130 atoms whose images lie 12.6 Å apart, and corrected them likewise. That changed their energies by −0.02 eV at +1. HSE06 wasn't run in that cell, and its energies at those charges are given the same changes. Any other charge takes the change of the nearest one that was repeated.", "As the Fermi level rises through the gap, the defect's charge goes from +1 to 0. (+1/0) lies 3.34 eV above the valence-band top and 0.00 eV below the conduction-band bottom. No negative state was found to be stable in the gap.", "Counting from the valence-band top, the study from r²SCAN's energies, in HSE06's gap of 3.31 eV on r²SCAN's structure, has (+1/0) shallow, under 0.01 eV from the conduction-band bottom by a hydrogen-like model.", "At a charge of +1, it has 8 O at 2.26 to 2.82 Å, where Ba had 12 O at 2.78 to 2.94 Å (of which 4 O are now 3.41 to 3.44 Å away), and lies 0.6 Å off the site. At a charge of 0, with one unpaired electron and 73% of the atoms' spin on one Ti, it has 8 O at 2.25 to 2.86 Å, where Ba had 12 O at 2.78 to 2.94 Å (of which 4 O are now 3.40 to 3.46 Å away), and lies 0.6 Å off the site.", "The defect's own relaxation in HSE06 gained 0.03 eV at +1 and 0.21 eV at 0.", "In such a compound of Ti, HSE06's gap may be too wide as well as too narrow, and the levels' depths err with it."], "on DD-RSH-CAM": ["Our DFT code then relaxed the perfect cell and two of the defect's structures in DD-RSH-CAM, on the same lattice. The perfect cell's atoms moved by up to 0.04 Å, which gained 0.24 eV, and the defect's structures were given the same moves beforehand. The valence-band top and the gap of 4.31 eV are DD-RSH-CAM's by our DFT code for the crystal's own cell, whose atoms were relaxed likewise, but on a k-mesh and with its symmetry kept. That widened the gap by 0.05 eV. DD-RSH-CAM's share of exact exchange falls from 100% at short range to 18% at long range, which is the inverse of the crystal's electronic permittivity, and is half way between at 0.3 Å. Where a band edge is made of d levels whose shell isn't full, DD-RSH-CAM's gap can be far too wide: by 1 to 3 eV in the monoxides from MnO to NiO (Liu et al., 2020, J. Phys.: Condens. Matter 32, 015502). In our tests it is 0.7 eV too wide in TiO₂, whose shell is empty, and in LiCoO₂, whose cobalt has no moment, it is 6.5 eV where HSE06 gives 4.2.", "At each structure's end our DFT code searched for a lower electronic state, with the net spin free. The atoms were held in that search, so it can miss a state that is lower only once they have moved. For the states that count it found none more than 0.03 eV lower.", "With r²SCAN, VASP also relaxed the states that are stable or nearly so in a larger supercell, of 130 atoms whose images lie 12.6 Å apart, and corrected them likewise. That changed their energies by −0.02 eV at +1. DD-RSH-CAM wasn't run in that cell, and its energies at those charges are given the same changes. Any other charge takes the change of the nearest one that was repeated.", "As the Fermi level rises through the gap, the defect's charge goes from +1 to 0. (+1/0) lies 3.66 eV above the valence-band top and 0.66 eV below the conduction-band bottom. No negative state was found to be stable in the gap.", "Counting from the valence-band top, the study from r²SCAN's energies, in HSE06's gap of 3.3 eV, has (+1/0) shallow, under 0.01 eV from the conduction-band bottom by a hydrogen-like model.", "At a charge of +1, it has 8 O at 2.25 to 2.82 Å, where Ba had 12 O at 2.77 to 2.95 Å (of which 4 O are now 3.43 Å away), and lies 0.6 Å off the site. At a charge of 0, with one unpaired electron and 82% of the atoms' spin on one Ti, it has 8 O at 2.24 to 2.89 Å, where Ba had 12 O at 2.77 to 2.95 Å (of which 4 O are now 3.41 to 3.47 Å away), and lies 0.6 Å off the site.", "The defect's own relaxation in DD-RSH-CAM gained 0.04 eV at +1 and 0.62 eV at 0.", "At a charge of 0 the defect can capture a hole from the valence-band top, which frees 3.66 eV. The atoms then move, by 1.6 amu^½ Å in mass-weighted distance, and give 1.11 eV to phonons, so the emission peaks at 2.55 eV. Of that relaxation, 0.31 eV is the correction for the cell's size, mostly for the ions' polarisation beyond it. The motion and its forces are only those within the cell. By the forces that set off that motion, the phonons' mean energy is 84 meV, and so the Huang–Rhys factor is 13. That makes the band 0.72 eV wide at half its height in the cold, and 0.75 eV at 300 K. The two states' parabolas cross 1.5 eV up, which is the classical barrier to capture without light. Any error in DD-RSH-CAM's gap passes into these energies. Stiff modes rule the phonons' mean energy, so the Huang–Rhys factor is a lower bound. This hybrid's light, as it's calculated here, wasn't checked against measurement."]}, "run_times": ["HSE06 single point, with a search for lower states, in our DFT code (60 atoms): 20 s on one H200.", "HSE06 relaxation, with a search for lower states, in our DFT code (60 atoms): 17 s on one H200.", "HSE06 band edges of the host in our DFT code (5 atoms): 8 s on 16 vCPUs (AMD EPYC).", "HSE06 relaxation of the host's own cell in our DFT code (5 atoms): 14 s on 8 vCPUs (AMD EPYC).", "HSE06 band edges of the host in our DFT code (5 atoms): 40 s on 8 vCPUs (Intel Xeon).", "HSE06 relaxation, with a search for lower states, in our DFT code, 2 runs (60 atoms): 496 to 1,266 s each on 8 vCPUs (AMD EPYC, Intel Xeon).", "DD-RSH-CAM single point, with a search for lower states, in our DFT code (60 atoms): 43 s on one H200.", "DD-RSH-CAM relaxation, with a search for lower states, in our DFT code (60 atoms): 17 s on one H200.", "DD-RSH-CAM band edges of the host in our DFT code (5 atoms): 9 s on 16 vCPUs (AMD EPYC).", "DD-RSH-CAM relaxation of the host's own cell in our DFT code (5 atoms): 21 s on 8 vCPUs (AMD EPYC).", "DD-RSH-CAM band edges of the host in our DFT code (5 atoms): 21 s on 8 vCPUs (AMD EPYC).", "DD-RSH-CAM relaxation, with a search for lower states, in our DFT code, 2 runs (60 atoms): 648 to 2,364 s each on 8 vCPUs (AMD EPYC, Intel Xeon).", "DD-RSH-CAM single point, with a search for lower states, in our DFT code (60 atoms): 145 s on 8 vCPUs (AMD EPYC).", "HSE06 single point of a reference in our DFT code, 2 runs (1 to 2 atoms): 19 to 32 s each on 8 vCPUs (AMD EPYC).", "r²SCAN single point, with a search for lower states, in our DFT code, 2 runs (60 atoms): 31 to 40 s each on 8 vCPUs (AMD EPYC).", "r²SCAN single point of a reference in our DFT code, 2 runs (1 to 2 atoms): 2 to 11 s each on 8 vCPUs (AMD EPYC, Intel Xeon)."]}